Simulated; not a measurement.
{"formula": "TiVCoAl", "space_group": "F-43m", "property": "magnetocrystalline anisotropy and orbital moments", "method": {"name": "r²SCAN with spin–orbit coupling, by second variation with a local stand-in for r²SCAN's exchange–correlation kernel in the spins' response", "program": "dft", "known_error": "Our tests hardly cover such a crystal, and so don't give its error."}, "notes": ["The crystal and its order are cubic, so to second order in the coupling no direction is favoured. The fourth-order constant that is left isn't calculated.", "Orbital moments are means over a site's atoms, within atomic spheres, in second variation, and positive where parallel to the atom's spin.", "The finest k-mesh has 343 points, with 43 empty bands and a smearing of 0.05 eV.", "The remaining notes are on the crystal's structure and ground state.", "r²SCAN puts the magnetic metals Cr, Fe and Co too low in energy beside many of their compounds, so one that has been made can seem unstable, most of all where that element is among its competing phases.", "In an intermetallic compound, boride, carbide or silicide of a transition metal, the gap in r²SCAN can be too wide as well as too narrow.", "r²SCAN can choose the wrong magnetic order, or give one to a crystal that really has none."], "caution": "Some of these results are doubtful; see the notes after them.", "structure": {"cell": {"a": 6.008}, "sites": [["Ti", "4a", 0, 0, 0], ["V", "4c", 0.25, 0.25, 0.25], ["Co", "4d", 0.75, 0.75, 0.75], ["Al", "4b", 0.5, 0.5, 0.5]], "relaxed_in": "r²SCAN", "starting_structure": "a calculated one from the Open Quantum Materials Database"}, "values": {"anisotropy_constant_MJ_per_m3": null, "spin_magnetisation_T": 0.64, "orbital_moments_μB": {"spins along a": {"V": -0.008, "Co": 0.005}}}, "ground_state": {"method": "r²SCAN", "program": "dft", "energy_above_hull_meV_per_atom": 31, "magnetic_order": "ferromagnetic"}, "notes_on_the_results": {"notes": ["These values may be far off, even in sign, since it is an insulator whose Ti has 0 of one spin's d orbitals, and none of the other's, over 80% full.", "Spin–orbit coupling is added to the collinear state by second variation. In r²SCAN the spin moments within atomic spheres are Ti 0.30, V 2.21, Co −0.06 μB. Without spin–orbit coupling, and on a rough k-mesh, the gap is about 0.8 eV."]}, "run_times": {"this_property": ["r²SCAN single point with force-theorem magnetic anisotropy (4 atoms, 7×7×7 k-mesh, spin-polarised): 34 s on 4 vCPUs (Intel Xeon)."]}}